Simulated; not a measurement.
{"series": "V adatoms on faces of Rh", "what_changes": "the face", "about": "These values are gathered from the members' own records, and the series may have further members that aren't given here. A pair of members is compared in the methods that have both. The methods disagree on it if two put it in opposite orders, each by more than any stated margin, and it's otherwise too close to tell if one is within that margin. Signs are counted likewise. A percentage is null where the mean size is within the margin. Agreement between methods doesn't show that they're right.", "quantities": [{"quantity": "barrier for hopping, in the easiest direction, in eV", "methods_and_checks": ["Plane-wave PAW in the DFT code. Sites and paths were searched on a learned potential that was corrected to each member's first method, and were converged in every semilocal one, while any hybrid's values are single points. A barrier for hopping is the highest saddle on the lowest route that was found from the adatom's lowest site to a copy of it, less that site's energy. On flat faces, mostly of metals, r²SCAN+rVV10's barriers have a median error of 26% against 87 measurements, which misses our mark of 20%."], "members": [{"member": "Rh(100)", "note": "Its own record lists a doubt.", "r²SCAN+rVV10": 0.892, "PBEsol": 0.897, "RPBE": 0.843}, {"member": "Rh(110)", "note": "Its own record lists a doubt, and the adatom is only metastable on the surface. A rearranged structure has an adsorption energy of -6.81 eV in PBEsol.", "PBEsol": 0.145, "r²SCAN+rVV10": 0.11, "RPBE": 0.118}, {"member": "Rh(111)", "note": "Its own record lists a doubt.", "PBEsol": 0.405, "r²SCAN+rVV10": 0.364, "RPBE": 0.373}], "agreement": {"margin": 0.02, "all methods": {"on_each_member's_sign": {"agree": 3, "disagree": 0}, "on_each_pair's_order": {"agree": 3, "disagree": 0}}, "PBEsol against r²SCAN+rVV10": {"on_each_member's_sign": {"agree": 3, "disagree": 0}, "on_each_pair's_order": {"agree": 3, "disagree": 0}, "mean_difference": 0.027, "mean_absolute_difference_as_percent_of_the_mean_size": 5.9, "mean_absolute_difference_in_changes_between_members_as_percent_of_their_mean_size": 4.6}, "RPBE against r²SCAN+rVV10": {"on_each_member's_sign": {"agree": 3, "disagree": 0}, "on_each_pair's_order": {"agree": 3, "disagree": 0}, "mean_difference": -0.0107, "mean_absolute_difference_as_percent_of_the_mean_size": 4.8, "mean_absolute_difference_in_changes_between_members_as_percent_of_their_mean_size": 7.4}}}, {"quantity": "barrier for exchange with a surface atom, in eV", "methods_and_checks": ["Plane-wave PAW in the DFT code. Sites and paths were searched on a learned potential that was corrected to each member's first method, and were converged in every semilocal one, while any hybrid's values are single points. In an exchange the adatom takes a surface atom's place, and that atom becomes the adatom. On flat faces, mostly of metals, r²SCAN+rVV10's barriers have a median error of 26% against 87 measurements, which misses our mark of 20%."], "members": [{"member": "Rh(100)", "note": "Its own record lists a doubt.", "r²SCAN+rVV10": 0.87, "PBEsol": 0.976, "RPBE": 0.747}, {"member": "Rh(110)", "note": "Its own record lists a doubt, and the adatom is only metastable on the surface. A rearranged structure has an adsorption energy of -6.81 eV in PBEsol.", "PBEsol": 0.308, "r²SCAN+rVV10": 0.19, "RPBE": 0.152}], "agreement": {"margin": 0.02, "all methods": {"on_each_member's_sign": {"agree": 2, "disagree": 0}, "on_each_pair's_order": {"agree": 1, "disagree": 0}}, "PBEsol against r²SCAN+rVV10": {"on_each_member's_sign": {"agree": 2, "disagree": 0}, "on_each_pair's_order": {"agree": 1, "disagree": 0}, "mean_difference": 0.112, "mean_absolute_difference_as_percent_of_the_mean_size": 21.1, "mean_absolute_difference_in_changes_between_members_as_percent_of_their_mean_size": 1.8}, "RPBE against r²SCAN+rVV10": {"on_each_member's_sign": {"agree": 2, "disagree": 0}, "on_each_pair's_order": {"agree": 1, "disagree": 0}, "mean_difference": -0.0805, "mean_absolute_difference_as_percent_of_the_mean_size": 15.2, "mean_absolute_difference_in_changes_between_members_as_percent_of_their_mean_size": 12.5}}}, {"quantity": "adsorption energy, in eV", "methods_and_checks": ["Plane-wave PAW in the DFT code. Sites and paths were searched on a learned potential that was corrected to each member's first method, and were converged in every semilocal one, while any hybrid's values are single points. An adsorption energy is from the clean slab and the free atom, and is negative where the atom binds. Against 26 measured adsorption energies of metal atoms, nearly all on metals, r²SCAN+rVV10's median error is 26% (0.53 eV; always guessing the measured median gives 15%), and it binds too strongly in 21. That misses our mark of 10%."], "members": [{"member": "Rh(100)", "note": "Its own record lists a doubt.", "r²SCAN+rVV10": -5.569, "PBEsol": -6.479, "RPBE": -5.307}, {"member": "Rh(110)", "note": "Its own record lists a doubt, and the adatom is only metastable on the surface. A rearranged structure has an adsorption energy of -6.81 eV in PBEsol.", "PBEsol": -6.334, "r²SCAN+rVV10": -5.306, "RPBE": -5.119}, {"member": "Rh(111)", "note": "Its own record lists a doubt.", "PBEsol": -5.96, "r²SCAN+rVV10": -4.942, "RPBE": -4.816}], "agreement": {"margin": 0.02, "all methods": {"on_each_member's_sign": {"agree": 3, "disagree": 0}, "on_each_pair's_order": {"agree": 3, "disagree": 0}}, "PBEsol against r²SCAN+rVV10": {"on_each_member's_sign": {"agree": 3, "disagree": 0}, "on_each_pair's_order": {"agree": 3, "disagree": 0}, "mean_difference": -0.985, "mean_absolute_difference_as_percent_of_the_mean_size": 18.7, "mean_absolute_difference_in_changes_between_members_as_percent_of_their_mean_size": 18.8}, "RPBE against r²SCAN+rVV10": {"on_each_member's_sign": {"agree": 3, "disagree": 0}, "on_each_pair's_order": {"agree": 3, "disagree": 0}, "mean_difference": 0.192, "mean_absolute_difference_as_percent_of_the_mean_size": 3.6, "mean_absolute_difference_in_changes_between_members_as_percent_of_their_mean_size": 21.7}}}]}